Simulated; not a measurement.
{"formula": "Fe2CoGe", "space_group": "F-43m", "property": "dilute substitutional solute", "of": {"solute": "W"}, "method": {"name": "r²SCAN supercell, relaxed in a fixed cell and corrected for its strain", "program": "dft", "known_error": "In pure non-magnetic metals, plain r²SCAN missed 22 measured heats of solution by 0.13 eV on average and up to 0.5, 32 changes of volume by 0.6 Å³ and up to 3.8, with transition metals' the worst, and 18 bindings with a vacancy by 0.07 eV and up to 0.2, and all three heats at saturation were 0.3 to 0.7 eV too high; no compound was checked; no magnet was checked in this functional."}, "notes": ["One atom of W took the place of one of Ge or Co or Fe in a ferromagnetic supercell of 64 atoms that repeats every 9.9 Å, and the atoms were relaxed in the fixed cell. Each of four unlike sites was calculated.", "An element's sites are numbered in the order in which the structure lists them.", "The remaining notes are on the crystal's structure and ground state.", "r²SCAN puts the magnetic metals Cr, Fe and Co too low in energy beside many of their compounds, so one that has been made can seem unstable, most of all where that element is among its competing phases.", "r²SCAN can give a metal moments that are too large, or that the real one lacks, and can choose the wrong order."], "structure": {"cell": {"a": 5.692}, "sites": [["Fe", "4a", 0, 0, 0], ["Fe", "4c", 0.25, 0.25, 0.25], ["Co", "4b", 0.5, 0.5, 0.5], ["Ge", "4d", 0.75, 0.75, 0.75]], "relaxed_in": "r²SCAN", "starting_structure": "a calculated one from the Materials Cloud three-dimensional crystals database, as copied in the data set Massive Atomic Diversity"}, "values": {"replaces": "Ge", "heat_of_solution_from_its_element_eV": 0.64, "chemical_potential_of_the_replaced_atom_for_that_heat_from_its_element_eV": -0.03, "heat_of_solution_at_saturation_eV": 0.64, "change_of_volume_Å3_per_solute_atom": 2.3, "solute_moment_μB": -0.4}, "ground_state": {"method": "r²SCAN", "program": "dft", "energy_above_hull_meV_per_atom": 47, "magnetic_order": "ferromagnetic"}, "notes_on_the_results": {"notes": ["Its heat of solution on Ge is 0.64 eV, counted from bcc W (space group Im-3m). By these energies the host lies above a mixture of other phases, and so can't grow in equilibrium. The conditions that those would set stand in for its growth, and of them the one that favours the solute most is taken, with a chemical potential, counted from the element at 0 K, of −0.03 eV for Ge, in equilibrium with solid Fe₃Ge from the Materials Project, solid Co₂FeGe from the Materials Project and solid Fe₉Co₇ from the Materials Project. The heat would be 0.92 eV on Co, 1.02 eV on Fe1 and 1.03 eV on Fe2, in the growth that favours each. None of the compounds of W that were calculated would form first in that growth, so the heat at saturation is the same. The higher the heat at saturation, the less dissolves. The host lies 47 meV per atom above its competing phases of other formulas, and is taken as level with them for the chemical potentials, which is a convention: setting them by the host and some of those phases could move a heat by many times that much.", "With the W on Ge, relaxing moves the nearest atoms: 10 Fe by under 0.01 Å on average; 4 Co by 0.03 Å outwards. The W stays on the site, and as nearest neighbours has 10 Fe at 2.45 to 2.86 Å and 4 Co at 2.49 Å. By the cell's stress and the host's bulk modulus, each atom of W would swell the crystal by 2.3 Å³, or 20% of a mean atom's volume. The W has a moment of 0.40 μB, against the host's. It changes the crystal's net moment by −2.53 μB.", "On Co the W would change the volume by +9.1 Å³, has a moment of 0.16 μB against the host's, and has 10 Fe at 2.54 to 2.83 Å and 4 Ge at 2.56 Å. On Fe1 it would change the volume by +7.8 Å³, has a moment of 0.31 μB against the host's, and has 4 Fe at 2.53 Å, 4 Ge at 2.55 Å and 6 Co at 2.85 Å. On Fe2 it would change the volume by +4.4 Å³, has a moment of 0.10 μB against the host's, and has 4 Fe at 2.47 Å, 4 Co at 2.50 Å and 6 Ge at 2.86 Å.", "No site between the atoms was calculated. Each cell was relaxed again after the W had been pushed 0.3 Å off its place, so that no symmetry could hold it. That gained no more than 0.02 eV. A lower form may still have been missed. Zero-point motion and the entropy of vibrations are left out."]}, "run_times": {"this_property": ["Choice of a supercell: 3 s on 16 vCPUs (AMD EPYC).", "r²SCAN single point (4 atoms, 3,456 k-points, spin-polarised): 16 s on 4 vCPUs (AMD EPYC).", "r²SCAN single point, 2 runs (4 atoms, 3,456 k-points, spin-polarised): 17 s each on 4 vCPUs (AMD EPYC).", "r²SCAN single point, 12 runs (64 atoms, spin-polarised): from 35 s (3×3×3 k-mesh) to 3.0 min (6×6×6 k-mesh) on 16 vCPUs (AMD EPYC), summing to 16 min.", "r²SCAN relaxation in a fixed cell, 12 runs (64 atoms, 3×3×3 k-mesh, spin-polarised): from 46 s (3 steps) to 5.2 min (5 steps) on 16 vCPUs (AMD EPYC), summing to 26 min.", "Together these used 11 vCPU-hours.", "Its runs, timed or not, include those on the perfect crystal, but not any shared ones behind its elements' energies and its competing phases."]}}